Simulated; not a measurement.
{"formula": "Tl2CoCl4", "space_group": "P2_1/m", "property": "relaxed structure and formation energy", "method": {"name": "r²SCAN+U+rVV10 (U = 2.3 eV on Co)", "program": "our DFT code", "known_error": "On oxides and halides with a U in our tests, it missed measured formation enthalpies by 0.03 eV per atom and volumes by 2% on average. Its competing phases and elements may have used any of our builds. Put on one zero, their energies agreed within 0.13 meV per atom in nine of ten, but about one magnetic run in fifty ended in another state."}, "notes": ["A learned potential took the relaxation's first steps, and DFT finished it. No distortion of lower symmetry was looked for, except any that an order of spins or orbitals brings, so the crystal may be unstable against one.", "The values with spin–orbit coupling rest on a further run, with no atom moved and the spins started along c. All the others leave it out. In our tests on six compounds, our DFT code and VASP differed by 0.01 eV per atom on average in the coupling's effect on the formation energy.", "The hull is built from a list of measured and predicted phases of these elements, in the same method. Most of those were relaxed by a learned potential and then loosely by DFT, which in a few left the potential's cell as it was.", "The energies of the metals with a U, and of O₂, F₂ and Cl₂, each have a shift that is fitted to measured formation enthalpies.", "A label such as Tl1 counts that element's sites, in the structure's order.", "The formation energy is relative to hcp Tl, Co's fitted energy and Cl₂'s fitted energy.", "Our list of phases has no other structure of this formula, so none was compared.", "Its gap is called direct or indirect in the zone of the magnetic cell, which is twice as large as the crystal's primitive cell and folds its bands.", "In our tests on five chlorides and bromides, the gap in r²SCAN with a U was up to 1.5 eV too narrow.", "r²SCAN+U+rVV10 can choose the wrong magnetic order, or give one to a crystal that really has none."], "caution": "Some of these results are doubtful; see the notes after them.", "values": {"formation_energy_eV_per_atom": -1.112, "energy_above_hull_meV_per_atom": 17, "band_gap_eV": 3.18, "gap_is_direct": true, "least_direct_gap_eV": 3.18, "density_g_per_cm3": 5.2, "volume_Å3_per_atom": 27.78, "magnetic_order": "antiferromagnetic", "kind_of_order_is_decided_in_this_method": true, "net_moment_μB_per_formula_unit": 0.0, "formation_energy_with_spin_orbit_eV_per_atom": -1.058, "band_gap_with_spin_orbit_eV": 3.12, "dimensions_of_bonding": 3, "is_polar": false, "nearest_neighbours_Å": {"Co–Cl": 2.25, "Tl–Cl": 3.12}, "neighbours": {"Tl1": "9 Cl at 3.12 to 3.63 Å and 1 Co at 3.57 Å", "Tl2": "8 Cl at 3.17 to 3.54 Å", "Co": "4 Cl (1 at 2.25, 2 at 2.26 and 1 at 2.29 Å) [CoCl₄ tetrahedron, angles 104 to 112°]", "Cl1": "1 Co at 2.25 Å and 4 Tl (1 at 3.12, 1 at 3.17 and 2 at 3.54 Å)", "Cl2": "1 Co at 2.29 Å and 5 Tl at 3.22 to 3.63 Å", "Cl3": "1 Co at 2.26 Å and 4 Tl at 3.23 to 3.44 Å"}, "lowest_mixture_of_other_formulas": [{"formula": "TlCoCl3", "space_group": "Pnma", "share_of_atoms": 0.714, "formation_energy_eV_per_atom": -1.117, "structure_is_by_analogy": true}, {"formula": "TlCl", "space_group": "Pm-3m", "share_of_atoms": 0.286, "formation_energy_eV_per_atom": -1.158, "structure_is_from": "the Materials Project"}], "energy_above_that_mixture_meV_per_atom": 17}, "structure": {"cell": {"a": 6.583, "b": 6.9, "c": 9.147, "beta": 110.57}, "sites": [["Tl", "2e", 0.1874, 0.25, 0.0274], ["Tl", "2e", 0.315, 0.25, 0.5886], ["Co", "2e", 0.8041, 0.25, 0.2224], ["Cl", "2e", 0.566, 0.25, 0.3493], ["Cl", "2e", 0.6331, 0.25, 0.9573], ["Cl", "4f", -0.0298, 0.4925, 0.7083]], "relaxed_in": "r²SCAN+U+rVV10 (U = 2.3 eV on Co)", "before_relaxation": {"source": "a guess, made by putting other elements into another crystal's structure, and relaxing or resizing it with learned potentials", "space_group": "P2_1/m", "cell": {"a": 7.039, "b": 7.082, "c": 8.805, "beta": 109.1}, "sites": [["Tl", "2e", 0.2038, 0.25, 0.0459], ["Tl", "2e", 0.2907, 0.25, 0.5781], ["Co", "2e", 0.782, 0.25, 0.2107], ["Cl", "2e", 0.5797, 0.25, 0.3627], ["Cl", "2e", 0.613, 0.25, 0.9448], ["Cl", "4f", 0.0088, 0.5007, 0.7258]]}}, "notes_on_the_results": {"notes": ["Through its 9 Cl, Tl1 shares faces with 4 Tl and 1 Co, edges with 4 Tl and 3 Co, and corners with 9 Tl. Through its 8 Cl, Tl2 shares faces with 2 Tl, edges with 6 Tl and 3 Co, and corners with 7 Tl and 2 Co. Through its 4 Cl, Co shares a face with 1 Tl, edges with 6 Tl, and corners with 2 Tl.", "Occupations of the d shells' natural orbitals, out of 1 for each spin, with U = 2.3 eV on Co: Co, majority 1.00 × 3, 0.99 × 2 and minority 0.99 × 2, 0.12, 0.11 × 2.", "The electrons with a U may settle in several states, and this is the lowest that a search found in this cell."]}, "run_times": {"relaxation_and_ground_state": ["The learned potential PET-OMat, first guess at the structure, which DFT may not use (14 atoms): 17 s on 4 vCPUs (AMD EPYC).", "Our DFT code, r²SCAN+U+rVV10 single point, 9 runs (14 atoms): from 9 s (3×3×3 k-mesh, light settings) to 40 s (3×3×3 k-mesh, spin-polarised, light settings) on 4 vCPUs (Intel Xeon), summing to 4.0 min.", "Our DFT code, r²SCAN+U+rVV10 single point, 15 runs (spin-polarised, light settings): from 6 s to 36 s (both of those: 28 atoms, 12 k-points) on 16 vCPUs, summing to 3.7 min.", "Our DFT code, r²SCAN+U+rVV10 search for the lowest filling of the orbitals (14 atoms, 6 k-points, spin-polarised, light settings): 2.0 min on 4 vCPUs (Intel Xeon).", "Our DFT code, r²SCAN+U+rVV10 search for the lowest filling of the orbitals (28 atoms, 9 k-points, spin-polarised, light settings): 45 s on 16 vCPUs (Intel Xeon).", "Our DFT code, r²SCAN+U+rVV10 relaxation, 8 runs (spin-polarised): from 10 s (14 atoms, 24 k-points, 2 steps) to 39 s (14 atoms, 120 k-points, 2 steps) on 16 vCPUs, summing to 3.6 min.", "Our DFT code, r²SCAN+U+rVV10 single point with band energies, 3 runs (28 atoms, spin-polarised): from 25 s (12 k-points, bands at 15 k-points) to 1.8 min (60 k-points, bands at 55 k-points) on 16 vCPUs (Intel Xeon), summing to 3.4 min.", "Our DFT code, r²SCAN+U+rVV10+SOC single point with band energies (28 atoms, 12 k-points, bands at 15 k-points): 73 s on 16 vCPUs (Intel Xeon).", "Together these used 3.8 vCPU-hours."]}}